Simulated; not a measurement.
{"formula": "C16H20MnN8O6", "space_group": "P-1", "property": "dielectric response", "method": {"name": "r²SCAN+rVV10 finite displacements for the vibrations and the Born charges, by forces and Berry phases, and HSE06 perturbation theory for the electronic permittivity, at 0 K, in its magnetic order", "program": "dft", "known_error": "In our tests of this method on magnetic insulators in which HSE06 gave a value, most of them with a U, the electronic permittivity was typically 5% from the measured one (12 crystals, whose mean errors reached 10%), and the static one typically 7% (15, many measured at room temperature, whose mean errors reached 21%), but no tested crystal was molecular or hydrogen-bonded or was made of layers or chains."}, "notes": ["Perturbation theory here doesn't take r²SCAN with spin, so the electronic permittivity is HSE06's, on the same structure.", "Harmonic stretches of bonds to H lie several per cent above the real ones.", "The indices and the reflectance, at normal incidence, hold well below the gap and above the vibrations, and the polarisability is by Clausius and Mossotti's relation. A single permittivity is a mean over directions, and the single index and the reflectance follow from the mean electronic permittivity. The principal indices are listed lowest first, and the birefringence is their spread.", "Tensors have x along a and y in the plane of a and b, and a Born tensor is that of the atom at its site's listed position, with a row for each direction of the field. An element's sites are numbered in the structure's order.", "The listed frequencies are harmonic, at Γ and transverse, with each degenerate set given once. Stability away from Γ wasn't calculated.", "The remaining notes are on the crystal's structure and ground state.", "r²SCAN makes azides too stable beside N₂. So an azide can seem stable though the real one would release energy by giving off N₂.", "Without a U, the gap in r²SCAN+rVV10 of a compound with moments on an open d shell can be several times too narrow.", "r²SCAN+rVV10 can choose the wrong magnetic order, or give one to a crystal that really has none."], "caution": "Some of these results are doubtful; see the notes after them.", "structure": {"cell": {"a": 5.255, "b": 9.573, "c": 10.326, "alpha": 68.46, "beta": 74.71, "gamma": 79.72}, "sites": [["Mn", "1a", 0, 0, 0], ["C", "2i", 0.0482, 0.6378, 0.8097], ["C", "2i", 0.122, 0.5122, 0.9386], ["C", "2i", 0.1455, 0.1046, 0.673], ["C", "2i", 0.3065, 0.6542, 0.5706], ["C", "2i", 0.3332, 0.1907, 0.5409], ["C", "2i", 0.3588, 0.1656, 0.413], ["C", "2i", 0.4413, 0.7733, 0.7009], ["C", "2i", 0.5001, 0.7154, 0.4529], ["O", "2i", 0.0527, 0.9379, 0.342], ["O", "2i", 0.2177, 0.0773, 0.7884], ["O", "2i", 0.2582, 0.0946, 0.0741], ["N", "2i", 0.2042, 0.5982, 0.273], ["N", "2i", 0.2299, 0.6915, 0.1612], ["N", "2i", 0.2552, 0.7864, 0.0463], ["N", "2i", 0.2758, 0.6871, 0.6903], ["H", "2i", 0.0424, 0.2633, 0.1606], ["H", "2i", 0.0894, 0.3994, 0.2306], ["H", "2i", 0.192, 0.4079, 0.9143], ["H", "2i", 0.1655, 0.5835, 0.572], ["H", "2i", 0.2435, 0.0309, 0.175], ["H", "2i", 0.2307, 0.0932, 0.4051], ["H", "2i", 0.2818, 0.5436, 0.9695], ["H", "2i", 0.4393, 0.1245, 0.0304], ["H", "2i", 0.3998, 0.793, 0.8017], ["H", "2i", 0.5113, 0.695, 0.3552]], "relaxed_in": "r²SCAN+rVV10", "starting_structure": "a measured one from the Crystallography Open Database"}, "values": {"static_permittivity": null, "electronic_permittivity": 2.85, "ionic_permittivity": null, "refractive_index": 1.69, "principal_refractive_indices": [1.518, 1.65, 1.881], "birefringence": 0.362, "reflectance_below_the_gap": 0.066, "electronic_polarisability_Å3_per_formula_unit": 42.3, "static_permittivity_tensor": null, "electronic_permittivity_tensor": [[2.65, 0.26, -0.25], [0.26, 2.5, -0.17], [-0.25, -0.17, 3.4]], "born_charges_e": [{"site": "Mn", "mean": 2.32, "tensor": [[2.06, -0.17, 0.32], [-0.07, 2.35, 0.17], [0.03, 0.31, 2.56]]}, {"site": "C1", "mean": 0.33, "tensor": [[0.38, 0.11, -0.22], [0.07, 0.01, -0.15], [-0.39, -0.2, 0.61]]}, {"site": "C2", "mean": 0.08, "tensor": [[0.03, 0.05, 0.05], [0.04, 0.18, 0.05], [0.04, 0.06, 0.04]]}, {"site": "C3", "mean": 1.43, "tensor": [[2.19, 0.6, 0.39], [0.75, 0.68, -0.11], [0.47, 0.54, 1.41]]}, {"site": "C4", "mean": 0.46, "tensor": [[0.29, -0.17, -0.62], [0.12, 0.07, -0.31], [0.1, 0.36, 1.01]]}, {"site": "C5", "mean": 0.49, "tensor": [[0.24, 0.03, -0.19], [0.09, 0.22, 0.1], [-0.58, 0.43, 1.0]]}, {"site": "C6", "mean": -0.43, "tensor": [[-0.12, 0.11, 0.1], [0.07, -0.1, -0.16], [0.41, -0.37, -1.08]]}, {"site": "C7", "mean": 0.26, "tensor": [[0.18, 0.14, -0.08], [-0.03, 0.13, 0.1], [-0.61, -0.51, 0.47]]}, {"site": "C8", "mean": -0.34, "tensor": [[-0.48, -0.3, 0.49], [-0.25, -0.21, 0.26], [0.53, 0.24, -0.33]]}, {"site": "O1", "mean": -1.29, "tensor": [[-1.93, -0.48, 0.14], [-0.62, -0.88, 0.15], [-0.36, -0.38, -1.05]]}, {"site": "O2", "mean": -1.3, "tensor": [[-1.26, 0.01, -0.52], [-0.15, -0.69, -0.11], [0.13, -0.61, -1.95]]}, {"site": "O3", "mean": -1.34, "tensor": [[-1.36, -0.23, 0.48], [-0.31, -1.22, 0.05], [0.37, 0.06, -1.45]]}, {"site": "N1", "mean": -1.21, "tensor": [[-0.42, -0.13, -0.03], [-0.09, -0.97, 1.06], [-0.03, 0.93, -2.23]]}, {"site": "N2", "mean": 1.22, "tensor": [[-0.22, 0.08, -0.07], [0.03, 0.61, -1.78], [0.08, -1.64, 3.29]]}, {"site": "N3", "mean": -1.41, "tensor": [[-0.72, -0.02, 0.23], [0.07, -1.12, 0.8], [0.18, 0.81, -2.41]]}, {"site": "N4", "mean": -0.5, "tensor": [[-0.24, 0.08, 0.45], [-0.04, -0.13, 0.2], [0.34, 0.13, -1.14]]}, {"site": "H1", "mean": 0.13, "tensor": [[0.05, -0.11, 0.03], [-0.13, 0.24, 0.13], [0.14, 0.24, 0.09]]}, {"site": "H2", "mean": 0.08, "tensor": [[0.05, 0, 0.01], [0.07, 0.25, 0], [0.03, -0.15, -0.07]]}, {"site": "H3", "mean": -0.01, "tensor": [[0.11, 0.06, 0.03], [0.02, -0.12, -0.05], [-0.01, -0.03, -0.03]]}, {"site": "H4", "mean": 0.21, "tensor": [[0.17, 0.01, 0.03], [0.01, 0.22, -0.05], [-0.06, -0.06, 0.23]]}, {"site": "H5", "mean": 0.62, "tensor": [[0.43, 0.08, -0.43], [0.07, 0.43, -0.2], [-0.21, -0.13, 0.99]]}, {"site": "H6", "mean": 0.21, "tensor": [[0.28, 0.05, 0.05], [0.07, 0.24, 0.01], [0, 0.12, 0.12]]}, {"site": "H7", "mean": -0.01, "tensor": [[-0.13, -0.09, -0.05], [-0.05, 0.1, 0.03], [-0.03, 0.04, 0.02]]}, {"site": "H8", "mean": 0.73, "tensor": [[1.04, 0.2, -0.44], [0.25, 0.48, -0.12], [-0.65, -0.19, 0.67]]}, {"site": "H9", "mean": 0.25, "tensor": [[0.16, -0.03, 0], [-0.01, 0.22, 0.05], [0.01, 0.1, 0.36]]}, {"site": "H10", "mean": 0.17, "tensor": [[0.23, 0.05, 0.02], [0, 0.17, -0.04], [0.08, 0.05, 0.12]]}], "infrared_active_frequencies_cm-1": [47, 72, 78, 86, 100, 119, 130, 138, 139, 165, 176, 179, 194, 205, 217, 245, 275, 286, 349, 357, 392, 421, 445, 509, 580, 591, 620, 641, 657, 667, 675, 715, 754, 790, 816, 861, 889, 904, 913, 945, 1011, 1028, 1051, 1066, 1122, 1161, 1200, 1205, 1227, 1261, 1326, 1331, 1354, 1381, 1401, 1407, 1473, 1484, 1503, 1534, 1541, 1593, 1630, 1658, 2118, 3016, 3052, 3067, 3125, 3160, 3169, 3188, 3217, 3309, 3359], "permittivity_that_each_adds": null, "other_optical_frequencies_cm-1": [50, 72, 81, 93, 108, 110, 128, 142, 155, 160, 174, 184, 208, 216, 227, 247, 270, 332, 373, 404, 416, 420, 494, 574, 618, 642, 656, 668, 673, 719, 729, 793, 810, 817, 862, 889, 899, 908, 1002, 1027, 1039, 1065, 1101, 1116, 1162, 1166, 1202, 1225, 1293, 1324, 1331, 1353, 1361, 1377, 1397, 1401, 1464, 1482, 1499, 1535, 1541, 1591, 1633, 1661, 2130, 3005, 3048, 3052, 3124, 3160, 3169, 3188, 3218, 3308, 3356], "highest_polar_longitudinal_frequency_cm-1": 3388}, "ground_state": {"method": "r²SCAN+rVV10", "program": "dft", "energy_above_hull_meV_per_atom": 247, "magnetic_order": "ferromagnetic", "kind_of_order_is_decided_in_this_method": false}, "notes_on_the_results": {"notes": ["The static permittivity is too unsure to count as a result. A polar vibration, at 47 cm⁻¹, is too near zero to tell whether the crystal would distort, since for such a vibration a real frequency under 60 cm⁻¹ can't be told from an imaginary one. As calculated, the static permittivity would be principal values of 4.01, 4.20 and 5.90, with a mean of 4.70. The polar vibrations' mean frequency, weighted by what each adds and taken over inverse squares, is only roughly 99 cm⁻¹.", "The lowest optical vibration's kinetic energy is 39% C, 19% N, 17% Mn and 17% O, and the highest one's 92% H.", "Where the gap without exact exchange is narrow or closed, as it is here, HSE06's electronic permittivity can be far off.", "The structure's symmetry forbids piezoelectricity.", "For comparison, the crystal was relaxed again and calculated wholly in PBEsol, with a U of 3.9 eV on Mn, without dispersion forces. Its volume there is 13.6% larger. Its gap on the k-mesh is then 1.04 eV. That gives a mean electronic permittivity of 2.76 and a static one of 4.51, with the lowest vibration at 45 cm⁻¹. That relaxation, and any run in PBEsol with phonons or Berry phases, count in this record's times, but not in its values.", "The remaining notes are on the crystal's structure and ground state.", "Its volume ends 6% smaller than in the measured structure from which it began. The calculation leaves out thermal and zero-point expansion.", "The magnetic order is undecided, since the lowest states are too close to rank with confidence."]}, "run_times": {"this_property": ["r²SCAN+rVV10 finite-difference Γ-point phonons with their ground state (51 atoms, 96 k-points, spin-polarised): 49 min on 16 vCPUs (AMD EPYC).", "r²SCAN+rVV10 single point with Berry-phase polarisation, 154 runs (51 atoms, 112 k-points, spin-polarised): 33 s to 3.2 min each on 16 vCPUs, summing to 3.7 h.", "HSE06 single point (51 atoms, 24 k-points, spin-polarised): 2.4 min on 16 vCPUs (Intel Xeon).", "HSE06 DFPT permittivity and Born charges with their ground state (51 atoms, 24 k-points, further k-points of its own for the field's response, spin-polarised): 24 min on 32 vCPUs (Intel Xeon).", "PBEsol+U single point (51 atoms, 24 k-points, spin-polarised): 26 s on 16 vCPUs (Intel Xeon).", "PBEsol+U relaxation, 3 runs (51 atoms, spin-polarised): from 30 s (20 k-points, 2 steps) to 75 s (24 k-points, 18 steps) on 16 vCPUs (Intel Xeon), summing to 2.5 min.", "PBEsol+U single point with band energies, 3 runs (51 atoms, 84 k-points, spin-polarised): from 16 s (bands at 15 k-points) to 87 s (bands at 82 k-points) on 16 vCPUs, summing to 3.1 min.", "PBEsol+U DFPT Γ-point phonons, permittivity and Born charges with their ground state (51 atoms, 54 k-points, further k-points of its own for the field's response, spin-polarised): 41 min on 16 vCPUs (Intel Xeon).", "Together these used 98 vCPU-hours."]}}